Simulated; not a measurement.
{"formula": "Sr2InNbO6", "space_group": "C2/m", "property": "Bader charges", "method": {"name": "r²SCAN, with Bader's analysis of the density", "program": "our DFT code", "known_error": "In our tests on over 100 crystals, our DFT code's and VASP's mean charges of an element differed by 0.01 e in the median, and by about 0.3 e at most, in perchlorates, where our DFT code's match a calculation with all the electrons."}, "notes": ["A Bader charge is not an oxidation state: in a salt it's usually smaller, and in an alloy it also counts how the atoms share the space.", "Our own script averages the atoms' charges, and gives any maximum of the density on a bond between two like atoms of a non-metal or metalloid to those atoms.", "The remaining notes are on the crystal's structure and ground state.", "In a wide-gap oxide of Ti, V, Nb, Ta, Mo or W, the gap in r²SCAN is typically 0 to 15% below the measured edge of absorption, by our tests."], "values": {"mean_charges_e": {"Sr": 1.63, "In": 1.98, "Nb": 2.86, "O": -1.35}, "mean_basin_volumes_Å3": {"Sr": 16.4, "In": 11.1, "Nb": 8.7, "O": 13.7}}, "structure": {"cell": {"a": 9.924, "b": 5.746, "c": 5.786, "beta": 125.39}, "sites": [["Sr", "4i", 0.2496, 0, 0.7409], ["In", "2a", 0, 0, 0], ["Nb", "2d", 0, 0.5, 0.5], ["O", "4i", 0.261, 0, 0.1843], ["O", "8j", 0.0418, 0.2584, 0.303]], "relaxed_in": "r²SCAN", "starting_structure": "a calculated one from the Alexandria database"}, "ground_state": {"method": "r²SCAN", "program": "our DFT code", "energy_above_hull_meV_per_atom": 0, "magnetic_order": "none"}, "run_times": {"this_property": ["Our DFT code, r²SCAN single point with Bader charges (10 atoms, 300 k-points): 19 s on 4 vCPUs (AMD EPYC)."]}}